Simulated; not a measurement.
{"formula": "Sc3SiSe", "space_group": "P2_1/m", "property": "orbital make-up of the electronic states", "method": {"name": "r²SCAN, with Löwdin's projections of the states", "program": "our DFT code", "known_error": "In our tests on 61 crystals, our DFT code and VASP agreed within 0.05 eV on a centre and 1 point on a share nine times in ten, but another choice of orbitals often changes a share by 10 to 60% of itself, and typically moves a centre by 0.1 eV, or by 0.3 for an early metal's d and 0.7 for a metal's p."}, "notes": ["Our DFT code projects the states on free atoms' orbitals, made orthogonal by Löwdin's method, and our own script averages over energy, so counts and shares are approximate.", "A shell's centre is the mean energy of the middle 80% of its filled states, over all its element's atoms, and its marks are the means around their 10% and 90% points. Its count includes its share of the bonds, so a formally empty shell has one too.", "Energies are from the Fermi level, and states are counted down to −17 eV. A shell may have gaps between its marks, so its centre is a mean and needn't be a level. Weight in a distant band can pull a mark far out, and the centre too.", "Densities of states are of both spins, and are converged to about 5%, except beside narrow peaks and in dips. Those at the Fermi level are averaged over about 0.1 eV, so beside a steep edge they take in its tail.", "The rest of the states lies in shells that aren't named, such as most elements' outer s, or in no orbital, as between the atoms. Most metals' empty p shells aren't projected on, so their neighbours' counts and shares take in part of that weight.", "The d shell of Sc is wide enough to take in part of the neighbours' states, so its weight in the filled states and at the Fermi level can be too high.", "These states are calculated without spin–orbit coupling, which would split Se 4p."], "caution": "The crystal's structure or ground state is in some doubt; see the notes after the results.", "structure": {"cell": {"a": 7.624, "b": 3.786, "c": 7.644, "beta": 95.09}, "sites": [["Sc", "2e", 0.1085, 0.25, 0.371], ["Sc", "2e", 0.6176, 0.25, 0.3311], ["Sc", "2e", 0.8444, 0.25, 0.9878], ["Si", "2e", 0.1364, 0.25, 0.7488], ["Se", "2e", 0.6397, 0.25, 0.6826]], "relaxed_in": "r²SCAN", "starting_structure": "a calculated one from the Alexandria database"}, "values": {"filled_shells": {"Sc 3d": {"electrons_per_atom": 1.9, "centre_eV": -1.77, "lower_mark_eV": -5.8, "upper_mark_eV": -0.2}, "Si 3p": {"electrons_per_atom": 3.5, "centre_eV": -2.28, "lower_mark_eV": -3.7, "upper_mark_eV": -1.3}, "Se 4p": {"electrons_per_atom": 4.7, "centre_eV": -4.78, "lower_mark_eV": -5.8, "upper_mark_eV": -3.4}}, "states_at_the_fermi_level_per_eV_per_atom": 0.81, "mean_states_per_eV_per_atom_in_ranges_from_the_fermi_level": {"−1.5 to 0 eV": 0.49, "−0.3 to 0 eV": 1.02, "0 to 0.3 eV": 0.65, "0 to 1.5 eV": 0.78}, "shares_at_the_fermi_level_percent": {"Sc 3d": 82, "Si 3p": 3, "Se 4p": 1, "the rest": 13}, "states_at_the_fermi_level_per_eV_per_atom_of_its_element": {"Sc 3d": 1.1, "Si 3p": 0.13, "Se 4p": 0.053}}, "ground_state": {"method": "r²SCAN", "program": "our DFT code", "energy_above_hull_meV_per_atom": 102, "magnetic_order": "ferromagnetic", "kind_of_order_is_decided_in_this_method": false}, "notes_on_the_results": {"notes": ["Within 1.5 eV of the Fermi level the density of states, per eV and atom and averaged over about 0.1 eV, is highest (1.25) at −0.30 eV. It stays above half of that from −0.53 to +0.18 eV. Within 1.5 eV of the Fermi level it is lowest (0.14) at −1.20 eV.", "The remaining notes are on the crystal's structure and ground state.", "The magnetic order is undecided, since the lowest states are too close to rank with confidence. DFT often gives a metal weak moments that the real one lacks, so this one's may not be real."]}, "run_times": {"this_property": ["Our DFT code, r²SCAN single point with density of states (10 atoms, 225 k-points, 1,377-point k-mesh for the density of states, spin-polarised): 72 s on 16 vCPUs (AMD EPYC)."]}}